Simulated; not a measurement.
{"fragment": "CH3CHOH", "formula": "C2H5O", "covered_by": "acac*, 4 in the cell, or 2.3 a nm²", "abbreviations": {"acac": "acetylacetonate, C5H7O2"}, "face": "Mo(110)", "about": "Part of a network of reactions for the thermal atomic layer deposition of Mo on itself. The slab was cut from the crystal at rev-vdW-DF2's lattice (a = 3.149 Å), and is 6.7 Å thick, with its lowest 50% of atoms held. In rev-vdW-DF2's tests of this slab with Cl, CO and an adatom, a finer k-mesh than the energies' moved an energy of adsorption by up to 0.03 eV (1.5%), a wider cell (where the site was the same) by 0.02 eV (0.8%), and more held layers by 0.02 eV (0.9%), where the percentages are of those energies' mean size. ", "method": "Plane-wave PAW DFT in our DFT code. rev-vdW-DF2 made the structures and vibrations, from starts that learned potentials proposed, and r²SCAN+rVV10, optB88-vdW and RPBE are single points on those structures. optB88-vdW is close kin to rev-vdW-DF2, so their agreement shows little. RPBE has no dispersion, so it binds large fragments too weakly, to the slab and to each other. A star marks what is adsorbed. Energies are electronic, with no zero-point energy unless they say so. PET-MAD ran with D3 dispersion. The slab is Mo100, with its lowest 50 atoms held, in a cell of 1.75 nm² by 25 Å, with a dipole correction. Its k-mesh is 2×2 shifted for structures and 3×3 for energies, which are extrapolated from a Gaussian smearing of 0.2 eV. Each energy had a search for lower electronic states. rev-vdW-DF2's also tested for a magnet, and the other methods have spin only where it found one. In a bond or a structure the slab's atoms are marked (s) and the layer's (l), and z is from the slab's highest atom under the layer alone. Atoms count as bonded within 1.22 times the sum of their covalent radii plus 0.1 Å, and hollows of different stacking aren't told apart. Wavenumbers are with the slab held still, so by the reduced mass the stretch of a bond to one of its atoms is too low, by up to about half where that atom is much the lighter. The layer is held still too, so the stretch of a heavy atom's bond to one of its light atoms can be several times too low. The layer's copies are spectators, and whatever the equation names is added to them. Every structure has that same count, which stay whole on the slab but are arranged anew, and its energy is taken against the layer alone, as its own search arranged it, which needn't be the lowest way. What is added can squeeze the spectators into the rest of a small cell, which can cost more than on a wide face at this coverage. Only a metal atom that is added, bare or in a complex, may bond to spectators, and not if one of its ligands is their like. Any other bond to one counts as another species, and so as another step. Whether such a layer would form, or last at a process's temperature, isn't tested here.", "the_layer_alone_in_rev-vdW-DF2": {"copies_by_their_bonds": {"C to 1 Mo (×2); C to 2 Mo; O to 2 Mo (×2)": 3, "C to 2 Mo (×3); O to 2 Mo; O to 3 Mo": 1}}, "known_errors": ["Against 9 binding energies of H, O and small molecules on Ru, Rh and Ir, derived from measurements, the mean absolute error was 0.33 eV (29% of the mean size) in rev-vdW-DF2, 0.49 (43%) in r²SCAN+rVV10, 0.33 (29%) in optB88-vdW and 0.29 (25%) in RPBE. In rev-vdW-DF2, all of them were too strong. RPBE's error is mostly that of NH₃ and two alkanes, which it binds too weakly or not at all. In rev-vdW-DF2, 7 differences between them of over 0.2 eV (0.61 on average) were 25% off, and 100% had the right sign. So rev-vdW-DF2 missed our pass mark (0.2 eV and 25%, with differences under 50% off and 85% right in sign). Trends between faces are barely tested. No measured case had a halogen, a precursor or a large ligand, or was on Mo or a compound.", "That check is of clean faces. Among spectators only two values were checked, water's binding among O on Ru and CO's barrier to burning among O on Rh (with 0.44 of a layer, against the measured 0.5), and the mean absolute error was 0.18 eV (20% of the mean size) in rev-vdW-DF2, 0.33 (37%) in r²SCAN+rVV10, 0.18 (21%) in optB88-vdW and 0.27 (30%) in RPBE. These are too few for a pass.", "A lower arrangement may exist. A fragment that is no step's reactant has seldom had such a start.", "Of 161 random states and tops on covered faces, a search twice as long from another seed found one lower by over 0.1 eV for 29 (18%), by 1.12 eV at most, and only a higher one for 25. It found one for 1 of the 2 that had none.", "In 14 random cases with no spin in the narrower cells, VASP's r²SCAN+rVV10 gave the saddles' heights over their two ends within 0.008 eV of this program's on average (1.0% of their mean size), and 0.04 eV at worst."], "search": "The learned potential PET-MAD relaxed 73 starts, and then 48 changes to the lowest. Some were set aside, as a spectator broke up (6 starts); it bonded to a spectator (4 starts); it broke up (4 starts). Another learned potential relaxed the lowest again. DFT relaxed 4 of the proposed structures.", "reaction": "2 CH4(g) + H2O(g) → CH3CHOH* + 2.5 H2(g)", "its_energy_eV": {"covered": {"rev-vdW-DF2": 1.4, "r²SCAN+rVV10": 1.29, "optB88-vdW": 1.52, "RPBE": 3.0, "range": "1.71 eV, 95% of their mean size (0.23 eV without RPBE)", "signs": "agree"}, "clean": {"rev-vdW-DF2": 0.98, "r²SCAN+rVV10": 1.03, "optB88-vdW": 0.97, "RPBE": 2.14}}, "rise_from_the_clean_face_eV": {"rev-vdW-DF2": 0.41, "r²SCAN+rVV10": 0.25, "optB88-vdW": 0.55, "RPBE": 0.86, "range": "0.61 eV, 118% of their mean size (0.30 eV without RPBE)", "signs": "agree"}, "in_rev-vdW-DF2": {"bonded": "C to 2 Mo; H to 1 Mo; O to 1 Mo", "bonded_on_the_clean_face": "C to 2 Mo; H to 1 Mo; O to 1 Mo", "bonds_to_the_slab_Å": {"C5–Mo(s)": [2.27, 2.48], "H6–Mo(s)": [2.07], "O7–Mo(s)": [2.27]}, "own_bonds_Å": {"C1–H2": 1.11, "C1–H3": 1.1, "C1–H4": 1.1, "C1–C5": 1.53, "C5–H6": 1.15, "C5–O7": 1.52, "O7–H8": 0.98}, "bader_charge_e": -0.54, "bader_charges_e": {"C1": 0.02, "H2": -0.01, "H3": 0.01, "H4": -0.0, "C5": -0.01, "H6": -0.05, "O7": -1.04, "H8": 0.54}, "work_function_eV": {"the_layer_alone": 3.74, "with_it": 3.51}, "wavenumbers_cm-1": "99 144 152 200 246 290 362 461 505 686 936 965 1009 1099 1191 1330 1345 1414 1427 2454 2889 2973 3002 3493", "to_the_nearest_spectators_Å": ["H4–H(l) 2.12", "O7–H(l) 2.36", "H8–H(l) 2.44"], "structure_Å": "C1 0.00 0.00 3.06; H2 0.51 -0.36 3.97; H3 -0.95 -0.54 2.94; H4 -0.24 1.06 3.20; C5 0.87 -0.21 1.82; H6 1.17 -1.31 1.88; O7 2.22 0.42 2.11; H8 2.03 1.34 2.40; Mo(s) 0.02 0.74 -0.06; Mo(s) 0.98 -1.74 -0.13; Mo(s) 2.85 0.72 -0.05; H(l) -1.97 2.26 2.89; H(l) 3.96 -0.89 3.01; H(l) 1.10 3.57 1.97"}, "notes": ["Some of the clean face's values are from a cell of another width."], "run_times": ["a search for a fragment's layers with the learned potential PET-MAD (212 atoms): 4,289 s on 16 vCPUs (AMD EPYC).", "anneals by molecular dynamics, and relaxations with a learned potential, and not DFT (156 atoms): 136 s on one shared H100.", "relaxations with a learned potential, and not DFT, 2 runs (156 to 164 atoms): 2 to 3 s each on one shared H100.", "rev-vdW-DF2 relaxation of a slab in our DFT code, 8 runs (156 to 164 atoms): 422 to 811 s each on 16 vCPUs (AMD EPYC, Intel Xeon).", "a run of our DFT code that needed more memory, 4 runs (156 to 164 atoms): 271 to 345 s each on 16 vCPUs (AMD EPYC).", "rev-vdW-DF2 single point on a slab in our DFT code, with a search for lower electronic states, 4 runs (156 to 164 atoms): 310 to 485 s each on 32 vCPUs (AMD EPYC, Intel Xeon).", "a search for a fragment's poses with the learned potential PET-MAD (108 atoms): 820 s on 16 vCPUs (Intel Xeon).", "a search for a fragment's poses among spectators with the learned potential PET-MAD (164 atoms): 835 s on 16 vCPUs (AMD EPYC).", "r²SCAN+rVV10 single point on a slab in our DFT code, with a search for lower electronic states, 2 runs (156 to 164 atoms): 420 to 479 s each on 16 vCPUs (AMD EPYC, Intel Xeon).", "optB88-vdW single point on a slab in our DFT code, with a search for lower electronic states, 2 runs (156 to 164 atoms): 179 to 446 s each on 16 vCPUs (AMD EPYC, Intel Xeon).", "RPBE single point on a slab in our DFT code, with a search for lower electronic states, 2 runs (156 to 164 atoms): 149 to 201 s each on 16 vCPUs (AMD EPYC, Intel Xeon).", "rev-vdW-DF2 single point on a slab in our DFT code, with a search for lower electronic states (156 atoms): 78 s on 16 vCPUs (AMD EPYC).", "rev-vdW-DF2 force constants of an adsorbate by finite differences in our DFT code, 2 runs (164 atoms): 1,131 to 1,838 s each on 16 vCPUs (AMD EPYC, Intel Xeon)."]}